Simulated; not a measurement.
{"formula": "MgZn7Se8", "space_group": "F-43m", "property": "a dopant's or impurity's charge states, levels and formation energy", "of": {"defect": "Na on Zn's site", "site": ["Zn", "24g", 0.0001, 0.25, 0.25]}, "series": ["Guests on Zn's site in MgZn7Se8 (F-43m)", "Na on Zn's site in different crystals"], "results": {"r²SCAN": {"method": {"name": "r²SCAN supercell at one k-point, searched from several starting structures in PBEsol, corrected for its size, and set against HSE06's band edges, with the energies of the states that are stable or nearly so from a larger supercell of 128 atoms", "program": "VASP 6.6.1 for the supercells and the alignment of the band edges, and our DFT code for the host's permittivities, gap in HSE06 and competing phases, with our own scripts for the search, the relaxations and the size correction", "known_error": "As it's run here, 23 levels of single acceptors were 0.20 eV from measured ones on average, or 48% of their mean depth, and mostly too deep. It gave no value for 1 more, which may be the harder ones. The tests of the method as it's run here weren't blind: the calculation, and our rules for which values count, were refined after results on those cases had been seen, though nothing was fitted to them. With earlier builds and no larger supercell, a blind test missed our pass mark on 15 acceptors, whose depths were 0.20 eV from measured ones on average (75% of the mean depth), and mostly too large. Localised holes have come out as much as 0.8 eV too deep, which for Zn in Ga₂O₃ was 108% of the measured depth. Formation energies were checked only for 8 interstitial 3d metals in Si, and were 0.43 eV (16%) from measured ones on average, and mostly too low.", "formation_energies": "They are VASP's, all raised by 0.05 eV, which is our DFT code's difference from it on single points at a charge of −1, each with its own elements. That is because VASP's PAW files here are lighter."}, "values": {"host_band_gap_in_HSE06_eV": 2.5, "stable_charges": [0, -1], "further_charges_may_be_stable": true, "transition_levels": [{"charges": "0/-1", "rests_on": "the carrier's orbital in the distorted cell without it, which avoids self-interaction", "above_valence_band_eV": 0.39, "below_conduction_band_eV": 2.1}], "formation_energy_with_fermi_level_at_valence_band_top_eV": {"+1": 1.94, "0": 1.48, "-1": 1.87}, "formation_energy_with_fermi_level_in_mid_gap_eV": 0.62, "growth_for_these_energies": {"favours_the_defect": "most", "chemical_potentials_from_elements_at_0_K_eV": {"Na": -1.96, "Zn": -1.66}, "in_equilibrium_with": ["the phases into which the crystal would decompose, in its place", "solid NaSe₂ from the Materials Project", "solid ZnSe from the Materials Project", "solid Na₂Mg₂Se₃ from Alexandria", "solid MgSe from the Materials Project"]}, "unpaired_electrons": {"0": 1, "-1": 0}}, "bader_charges": {"method": "Bader's partition of r²SCAN's density in our DFT code, on VASP's structures and spins, in units of e. They are usually much smaller than formal charges.", "by_the_cell's_charge": {"−1": {"guest": 0.82, "atom_that_it_replaces": 0.84, "nearest_neighbours": [{"element": "Se", "count": 4, "mean_charge": -1.06, "in_the_perfect_crystal": -0.94}]}}}, "second_code": {"method": "Our DFT code repeated the stable states in r²SCAN as single points on VASP's structures and spins, with its own PAW files and its own energies of the elements. It then searched each for a lower electronic state, with the spin free and the atoms held. The structures, the band edges, any change in a larger supercell and any hydrogen-like estimate are taken from the first calculation, so those aren't checked. For a localised carrier only the closed shell at its structure was repeated, since its energy is taken from that.", "levels_above_valence_band": {"(0/−1)": {"VASP_eV": 0.39, "dft_eV": 0.39, "difference_as_percent_of_the_gap": 0.1}}, "formation_energy_from_the_elements_in_mid_gap": {"VASP_eV": 0.27, "dft_eV": 0.32, "difference_as_percent": 18.9}, "search_by_charge": {"−1": "It found no state more than 0.05 eV lower."}}}, "HSE06": {"method": {"name": "HSE06 supercell at one k-point, with the atoms relaxed from where r²SCAN left them after a search in PBEsol, and corrected for its size, with r²SCAN's changes of energy in a larger supercell of 128 atoms", "program": "Our DFT code, after the semilocal runs in VASP 6.6.1, with our own scripts for the search, the relaxations and the size correction", "known_error": "As it's run here, 22 levels of single acceptors were 0.12 eV from measured ones on average, or 29% of their mean depth. It gave no value for 2 more, which may be the harder ones. The tests of the method as it's run here weren't blind: the calculation, and our rules for which values count, were refined after results on those cases had been seen, though nothing was fitted to them. It usually binds a localised hole less deeply than the study in r²SCAN does."}, "values": {"host_band_gap_eV": 2.5, "stable_charges": [0, -1], "further_charges_may_be_stable": true, "transition_levels": [{"charges": "0/-1", "above_valence_band_eV": null, "below_conduction_band_eV": null}]}}, "DD-RSH-CAM": {"method": {"name": "DD-RSH-CAM supercell at one k-point, with the atoms relaxed from where r²SCAN left them after a search in PBEsol, and corrected for its size, with r²SCAN's changes of energy in a larger supercell of 128 atoms", "program": "Our DFT code, after the semilocal runs in VASP 6.6.1, with our own scripts for the search, the relaxations and the size correction", "known_error": "As it's run here, 20 levels of single acceptors were 0.53 eV from measured ones on average, or 122% of their mean depth, and mostly too deep. We count that as a miss. It gave no value for 4 more, which may be the harder ones. The tests of the method as it's run here weren't blind: the calculation, and our rules for which values count, were refined after results on those cases had been seen, though nothing was fitted to them. Localised holes have come out over 1 eV too deep, which for Li in MgO is over 150% of the measured depth."}, "values": {"stable_charges": null, "transition_levels": null}}}, "agreement": "The functionals r²SCAN and HSE06 agree that this defect can turn negative (an acceptor level), and that it is stable at a charge of 0 and −1. A level counts here however deep it is, and needn't dope the crystal. Further charges may be stable in each. The defect has no settled list of charges in DD-RSH-CAM. No level has a value in two of them. Levels that aren't settled in HSE06 and DD-RSH-CAM are left out of this comparison, and may differ more. These results aren't independent: the hybrids start from r²SCAN's structures and spins, or from each other's, and try no other charge, and r²SCAN takes HSE06's band edges.", "formation_energy_from_the_elements_in_mid_gap": {"about": "The guest comes from its element at 0 K, and any atom that it replaces returns to its own, so no compound limits their chemical potentials. The Fermi level is in the middle of HSE06's gap, and each method has its own lowest charge there. The elements have r²SCAN's structures and magnetic orders in each method, but for weak moments and moves worth under 0.05 eV, and any change that r²SCAN found in a larger supercell is added in each. Unless it's noted otherwise, the r²SCAN and rev-vdW-DF2 values are VASP's, shifted by our DFT code's difference from it on single points in r²SCAN. The HSE06 value comes from the same code and supercells as its levels, with no dispersion forces. The rev-vdW-DF2 value comes from single points in VASP on r²SCAN's structures and spins, at each charge within 0.5 eV of the lowest in r²SCAN. HSE06's and rev-vdW-DF2's formation energies haven't been checked against measurements.", "r²SCAN": {"program": "VASP, shifted towards our DFT code", "charge": -1, "energy_eV": 0.32}, "HSE06": {"program": "our DFT code", "charge": -1, "energy_eV": 0.62, "by_charge_with_fermi_level_at_valence_band_top_eV": {"−1": 1.87}}, "rev-vdW-DF2": {"program": "VASP, shifted towards our DFT code", "charge": -1, "energy_eV": 0.5}, "agreement": {"on_the_sign": "they agree", "spread_eV": 0.3, "spread_as_percent_of_the_mean_size": 62}}, "explaining_quantities": {"about": "These are for the first supercell, and the charges that came out stable, except those whose energy is only an estimate. Each functional relaxes from the last one's structure, and stops once it's predicted to gain under 8 meV more (16 in r²SCAN, after its first step), so distances may be a few hundredths of an Å off its own minimum, or still the last one's. One k-point can split bonds that should be equal, by as much as 6% for a soft centre in a narrow gap, and so a splitting of that size doesn't show a real distortion. A guest's move off its site may be false too. Orbitals are Kohn–Sham ones at the supercell's one k-point, which misses the band edges, and count from that functional's own valence-band top with no correction for the cell's charge, so they aren't transition levels. The nearest atoms needn't all be bonded.", "host_band_edges_on_r²SCAN's_structure_with_the_mean_potentials_aligned": {"r²SCAN": {"valence_band_top_eV": 0.0, "conduction_band_bottom_eV": 1.95}, "HSE06": {"valence_band_top_eV": -0.34, "conduction_band_bottom_eV": 2.16}}, "host_static_permittivity_in_r²SCAN_principal_values": [9.2, 9.2, 9.2], "r²SCAN": {"moments_and_shares": "within VASP's atomic spheres", "nearest_atoms_of_the_replaced_atom_Å": {"Se": [2.45, 2.45, 2.47, 2.47]}, "by_charge": {"0": {"nearest_atoms_Å": {"Se": [2.63, 2.65, 2.66, 3.02]}, "guest_off_its_site_Å": 0.11, "largest_move_of_a_host_atom_Å": 0.46, "percent_of_the_trapped_carrier_on_the_guest": 1}, "-1": {"no_atom_moved_in_this_functional": true, "nearest_atoms_Å": {"Se": [2.67, 2.67, 2.67, 2.68]}, "guest_off_its_site_Å": 0.04, "largest_move_of_a_host_atom_Å": 0.24, "the_cell's_moment_μB": 0, "highest_filled_orbital": {"eV": 0.0, "percent_on_the_guest": 0}, "lowest_empty_orbital": {"eV": 2.85, "percent_on_the_guest": 0}}}}, "HSE06": {"moments_and_shares": "Hirshfeld's and Voronoi's, in our DFT code", "nearest_atoms_of_the_replaced_atom_Å": {"Se": [2.45, 2.45, 2.47, 2.47]}, "by_charge": {"-1": {"nearest_atoms_Å": {"Se": [2.65, 2.66, 2.66, 2.66]}, "guest_off_its_site_Å": 0.03, "largest_move_of_a_host_atom_Å": 0.21, "the_cell's_moment_μB": 0, "highest_filled_orbital": {"eV": -0.03, "percent_on_the_guest": 2}, "lowest_empty_orbital": {"eV": 3.42, "percent_on_the_guest": 0}}}}, "DD-RSH-CAM": {"moments_and_shares": "Hirshfeld's and Voronoi's, in our DFT code", "nearest_atoms_of_the_replaced_atom_Å": {"Se": [2.46, 2.46, 2.47, 2.47]}, "by_charge": {"+1": {"is_settled": false, "nearest_atoms_Å": {"Se": [2.56, 2.56, 2.73, 2.77]}, "guest_off_its_site_Å": 0.78, "largest_move_of_a_host_atom_Å": 0.9, "the_cell's_moment_μB": 0, "highest_filled_orbital": {"eV": 0.04, "percent_on_the_guest": 4}, "lowest_empty_orbital": {"eV": 2.87, "percent_on_the_guest": 0}}, "0": {"is_settled": false, "nearest_atoms_Å": {"Se": [2.66, 2.66, 2.66, 2.73]}, "guest_off_its_site_Å": 0.14, "largest_move_of_a_host_atom_Å": 0.4, "the_cell's_moment_μB": 1, "moment_on_the_guest_μB": 0.02, "highest_filled_orbital": {"eV": -0.01, "percent_on_the_guest": 2}, "lowest_empty_orbital": {"eV": 0.67, "percent_on_the_guest": 4}}, "-1": {"is_settled": false, "nearest_atoms_Å": {"Se": [2.63, 2.63, 2.63, 2.64]}, "guest_off_its_site_Å": 0.03, "largest_move_of_a_host_atom_Å": 0.19, "the_cell's_moment_μB": 0, "highest_filled_orbital": {"eV": -0.01, "percent_on_the_guest": 2}, "lowest_empty_orbital": {"eV": 4.12, "percent_on_the_guest": 0}}}}}, "structure": {"host": {"relaxed_in": "r²SCAN", "relaxed_by": "our DFT code", "cell": {"a": 11.404}, "sites": [["Mg", "4a", 0, 0, 0], ["Zn", "4b", 0.5, 0.5, 0.5], ["Zn", "24g", 0.0001, 0.25, 0.25], ["Se", "16e", 0.128, 0.128, 0.128], ["Se", "16e", 0.6251, 0.6251, 0.6251]], "starting_structure": "an ordered model of a disordered alloy, made by putting other elements into a structure from the Materials Project or the Crystallography Open Database and relaxing it with the learned potential PET-OMat"}, "defect_in_r²SCAN": {"supercell_vectors_Å": [[0.0, 11.404, 0.0], [-11.404, 0.0, 0.0], [0.0, 0.0, 11.404]], "the_16_nearest_atoms_from_the_guest_by_charge_Å": {"0": [["Se", -1.58, -1.47, 1.5], ["Se", 1.58, -1.41, -1.59], ["Se", 1.57, 1.61, 1.43], ["Se", -1.69, 1.79, -1.76], ["Zn", -0.03, -2.79, 2.82], ["Zn", 2.87, -2.78, -0.09], ["Zn", 2.87, 0.12, 2.8], ["Zn", -2.89, -2.8, -0.02], ["Zn", -2.89, 0.05, 2.83], ["Mg", 0.02, -2.79, -2.94], ["Mg", 0.02, 2.96, 2.81], ["Zn", 2.89, 0.07, -2.94], ["Zn", 2.89, 2.96, -0.04], ["Zn", -2.96, -0.02, -3.01], ["Zn", -2.96, 3.04, 0.03], ["Zn", 0.09, 3.06, -3.02]], "-1": [["Se", 1.62, -1.5, -1.5], ["Se", 1.61, 1.51, 1.5], ["Se", -1.52, -1.55, 1.56], ["Se", -1.52, 1.56, -1.55], ["Zn", -2.84, -2.87, 0.03], ["Mg", 0.06, -2.85, -2.87], ["Zn", -2.84, -0.02, 2.88], ["Zn", -2.85, 0.04, -2.88], ["Mg", 0.06, 2.87, 2.86], ["Zn", -2.85, 2.89, -0.03], ["Zn", 0.01, -2.87, 2.88], ["Zn", 0.01, 2.88, -2.88], ["Zn", 2.92, -2.86, -0.03], ["Zn", 2.92, 0.04, 2.87], ["Zn", 2.92, -0.02, -2.87], ["Zn", 2.92, 2.87, 0.03]]}}}, "notes": {"on all the methods": ["Charges from +1 to −1 were calculated, in a supercell of 64 atoms whose images lie 11.4 Å apart. There, at one mean-value k-point, away from Γ, VASP relaxed 39 defect structures with PBEsol, and then, with r²SCAN, the best at each charge that the defect held. A relaxation stops, often at its first step in the second functional, once it is predicted to gain under 4 meV more in the first or 8 meV in the second (16 after its first step), and that gain is counted. One that runs out of steps may have up to 50 meV left. The size correction (after Kumagai and Oba) uses a static permittivity of 9.2. Of the structures in PBEsol, 16 began from random distortions on the reported site, at charges of +1 and −1, and twelve of these came to no usable end. Where PBEsol left other forms near the best there, the lowest few were relaxed in r²SCAN too. Last, one in PBEsol began from the best structure of a nearby charge. That stage found no clearly lower state that is counted. Each of two sites of Zn had its own search through the charges. The numbers here are for the site Zn2, on which the defect costs least in r²SCAN, to within 0.05 eV, at a charge of 0.", "An element's sites are numbered in the order in which the structure lists them.", "Every value leaves out spin–orbit coupling, which in r²SCAN narrows the host's gap by 0.12 eV (6%).", "The host was relaxed with its symmetry kept. On a coarser k-mesh that both codes took, VASP's gap with the supercell's PAW files differs from our DFT code's in HSE06 by −0.019 eV (−0.7%), and in DD-RSH-CAM by −0.023 eV (−0.7%).", "DD-RSH-CAM's share of exact exchange comes from the electronic permittivity in r²SCAN, and wasn't made self-consistent. Fitted to the screening in the random-phase approximation on r²SCAN's bands, its inverse range is 1.22 Å⁻¹.", "The search can still miss a lower structure. In 91 settled defects of a random sample, twelve further random starting structures at each charge that they held lowered the least energy at some Fermi level by over 0.1 eV in 11, in r²SCAN's first supercell. The median of those falls was 0.4 eV (17% of the gap), and the largest 1.9 eV. Counting unstable charges too, 27 of 424 states fell by over 0.1 eV. This record's values include no such further random structures.", "To scale any error here, 0.1 eV is 4% of this crystal's gap in HSE06. The tests and other runs of ours that the methods' notes cite mostly used earlier builds of the programs."], "on r²SCAN": ["Aligned by the mean electrostatic potential, HSE06's valence-band top lies 0.34 eV below r²SCAN's, and its conduction-band bottom 0.20 eV above r²SCAN's, whose gap is 1.95 eV with the supercell's settings. Unless it is said below, a deep level stays put while those edges move, so its depth changes by that edge's shift.", "With r²SCAN, VASP also relaxed the states that are stable or nearly so in a larger supercell, of 128 atoms whose images lie 16.1 Å apart, and corrected them likewise. That changed their energies by −0.03 eV at 0 with the hole trapped and +0.02 eV at −1. The results include those changes, while the structures are the first cell's. Any other charge takes the change of the nearest one that was repeated without a trapped carrier. Counting from the valence-band top, the first cell alone gave (0/−1) at 0.34 eV.", "At the level (0/−1) the hole is localised on a single Se (one with 1 Na and 3 Zn neighbours), though it is at the point of spreading. Its energy is taken from the orbital that it empties, in the distorted cell with that orbital filled, since r²SCAN would spread it out, and moves with the valence-band top from r²SCAN to HSE06. It isn't known whether the defect can turn positive, since no starting structure put a second hole into the first one's distortion.", "At a charge of −1, it has 4 Se at 2.67 Å, where Zn had 4 Se at 2.46 Å. At a charge of 0 the defect has the localised hole. 55% of its orbital is on one Se, with 12% in all on two more Se nearby. The first Se's 3 bonds to Zn, of 2.41 Å, lengthen by 0.12 Å, and its bond to Na, of 2.68 Å, lengthens by 0.34 Å. The Se moves 0.25 Å relative to those neighbours.", "At a charge of +1 it or the atoms near it can rearrange, but the best such structure that was found misses being stable by 0.46 eV where it comes nearest: it has 4 Se at 2.57 to 2.76 Å, where Zn had 4 Se at 2.46 Å, and lies 0.7 Å off the site, and 2 Se atoms have moved 0.8 to 0.9 Å off their sites, and two Se have formed a bond of 2.44 Å.", "These energies put the crystal 8 meV per atom above its competing phases of other formulas, which is within the functional's error, so it is taken as level with them, which narrows the chemical potentials' range or fixes them.", "At a charge of 0 the defect can capture an electron from the conduction-band bottom, which frees 2.10 eV. Its luminescence isn't settled, since its relaxation energy depends too much on the supercell. The atoms then move, by 3.4 amu^½ Å in mass-weighted distance. Any error in HSE06's gap passes into these energies.", "The levels on the other site are only for information, and are from r²SCAN's energies in the first supercell, counted from HSE06's valence-band top. On Zn1 it costs 0.08 eV less in mid-gap, and has (0/−1) shallow, about 0.13 eV from the valence-band top by a hydrogen-like model.", "With the Fermi level less than 0.63 eV below the conduction-band bottom its energy is below zero, so it would form until it had pushed the Fermi level back.", "HSE06 often makes so wide a gap too narrow, by a few tenths of an eV or, in the widest, by over 2 eV, so levels may lie further from one edge or both than is given, and one just inside the true gap may be missed. The edges' error also passes into the formation energies of charged states, and of those with a shallow or localised carrier.", "The chemical potentials rest on energies at 0 K in r²SCAN, by our DFT code, of the elements, the host and any competing phases, each relaxed within its symmetry and searched for lower magnetic states in small cells. Those phases were picked from lists of known and predicted crystals by earlier calculations and learned potentials' estimates, so one may have been missed. Unmeasured cells that seem to be only the host with a little of the guest weren't counted.", "The potentials depend on a compound of which our lists have no measured structure. If it isn't really so stable, the defect would usually cost less.", "Only the nearest neighbours are listed, so longer bonds may be left out."], "on HSE06": ["Our DFT code then relaxed the perfect cell and three of the defect's structures in HSE06, on the same lattice. The perfect cell's atoms hardly moved. The valence-band top and the gap of 2.50 eV are HSE06's by our DFT code for the crystal's own cell, whose atoms were relaxed likewise, but on a k-mesh and with its symmetry kept. That hardly changed the gap.", "At each structure's end our DFT code searched for a lower electronic state, with the net spin free. The atoms were held in that search, so it can miss a state that is lower only once they have moved. For the states that count it found none more than 0.03 eV lower.", "With r²SCAN, VASP also relaxed the states that are stable or nearly so in a larger supercell, of 128 atoms whose images lie 16.1 Å apart, and corrected them likewise. That changed their energies by −0.03 eV at 0 and +0.02 eV at −1. HSE06 wasn't run in that cell, and its energies at those charges are given the same changes. Any other charge takes the change of the nearest one that was repeated without a trapped carrier. Where its own hole is spread and not trapped, that state takes the change of the one without it.", "As the Fermi level rises through the gap, the defect's charge goes from 0 to −1. (0/−1) isn't settled: at a charge of 0, the study in r²SCAN, with self-interaction taken out, traps its hole, and the hybrid binds it less than that study does, and by under 0.6 eV if at all, starting from a structure from that study. Whatever that state's energy, the charges +1 and −1 cross 0.06 eV above the valence-band top and 2.43 eV below the conduction-band bottom, so the acceptor level is at least that deep. It isn't known whether the defect can turn positive.", "Counting from the valence-band top, the study from r²SCAN's energies, in the same gap, has (0/−1) at 0.39 eV. That study's energy at a charge of 0 isn't plain r²SCAN's, whose self-interaction tends to spread a carrier. The trapped hole's energy is taken from its orbital, as calculated in the same structure without that carrier.", "At a charge of −1, it has 4 Se at 2.66 Å, where Zn had 4 Se at 2.46 Å.", "At a charge of +1 it can rearrange, but the best such structure that was found misses being stable by 0.08 eV where it comes nearest: it has 4 Se at 2.57 to 2.79 Å, where Zn had 4 Se at 2.46 Å, and lies 0.8 Å off the site, and 2 Se atoms have moved 0.9 Å off their sites, and two Se have formed a bond of 2.40 Å.", "The defect's own relaxation in HSE06 gained 0.02 eV at +1 and 0.00 eV at −1. With self-interaction taken out, the study in r²SCAN traps a hole 0.39 eV from the valence-band top, at a charge of 0. Methods can differ by half an eV or more on such a carrier, even on one structure.", "The levels on the other site are only for information, and are from r²SCAN's energies in the first supercell, counted from HSE06's valence-band top. On Zn1 it costs 0.08 eV less in mid-gap, and has (0/−1) shallow, about 0.13 eV from the valence-band top by a hydrogen-like model.", "These further numbers aren't settled. A state at a charge of 0 isn't counted, since a carrier is bound less than in r²SCAN with its self-interaction taken out. If it is counted, then by HSE06's own states, at +1, 0 and −1, (0/−1) lies 0.20 eV above the valence-band top. The energy of so spread a hole depends on the cell. At its one k-point, the perfect crystal's highest filled level lies 0.13 eV below the valence-band top, and the hole gains up to 0.09 eV by exchange with itself.", "No starting structure put a second hole into the first one's distortion, so a state with two may lie lower than any here, which would deepen its level or add one.", "HSE06 often makes so wide a gap too narrow, by a few tenths of an eV or, in the widest, by over 2 eV, so levels may lie further from one edge or both than is given, and one just inside the true gap may be missed.", "Only the nearest neighbours are listed, so longer bonds may be left out."], "on DD-RSH-CAM": ["Our DFT code then relaxed the perfect cell and three of the defect's structures in DD-RSH-CAM, on the same lattice. The perfect cell's atoms moved by up to 0.01 Å, which gained 0.02 eV, and the defect's structures were given the same moves beforehand. The valence-band top and the gap of 3.20 eV are DD-RSH-CAM's by our DFT code for the crystal's own cell, whose atoms were relaxed likewise, but on a k-mesh and with its symmetry kept. That hardly changed the gap. DD-RSH-CAM's share of exact exchange falls from 100% at short range to 16% at long range, which is the inverse of the crystal's electronic permittivity, and is half way between at 0.4 Å.", "At each structure's end our DFT code searched for a lower electronic state, with the net spin free. The atoms were held in that search, so it can miss a state that is lower only once they have moved. For the states that count it found none more than 0.03 eV lower.", "With r²SCAN, VASP also relaxed the states that are stable or nearly so in a larger supercell, of 128 atoms whose images lie 16.1 Å apart, and corrected them likewise. That changed their energies by −0.03 eV at 0 and +0.02 eV at −1. DD-RSH-CAM wasn't run in that cell, and its energies at those charges are given the same changes. Any other charge takes the change of the nearest one that was repeated without a trapped carrier. Where its own hole is spread and not trapped, that state takes the change of the one without it.", "Its levels in DD-RSH-CAM aren't settled, since at a charge of 0 a carrier has a wide orbital, which in so small a cell gains up to 0.3 eV too much by exchange with itself.", "Counting from the valence-band top, the study from r²SCAN's energies, in HSE06's gap of 2.5 eV, has (0/−1) at 0.39 eV. That puts (0/−1) 2.10 eV below HSE06's conduction-band bottom. That study's energy at a charge of 0 isn't plain r²SCAN's, whose self-interaction tends to spread a carrier. The trapped hole's energy is taken from its orbital, as calculated in the same structure without that carrier.", "These further numbers aren't settled. By DD-RSH-CAM's own states, at +1, 0 and −1, (+1/0) lies 0.27 eV above the valence-band top, and (0/−1) lies 0.44 eV above the valence-band top. The energy of so spread a hole depends on the cell. At its one k-point, the perfect crystal's highest filled level lies 0.13 eV below the valence-band top, and the hole gains up to 0.26 eV by exchange with itself."]}, "run_times": ["HSE06 single point, with a search for lower states, in our DFT code (64 atoms): 294 s on 8 vCPUs (Intel Xeon).", "HSE06 relaxation, with a search for lower states, in our DFT code, 4 runs (64 atoms): 232 to 523 s each on 8 vCPUs (AMD EPYC, Intel Xeon).", "HSE06 band edges of the host in our DFT code (16 atoms): 20 s on 16 vCPUs (AMD EPYC).", "HSE06 relaxation of the host's own cell in our DFT code (16 atoms): 105 s on 8 vCPUs (Intel Xeon).", "HSE06 band edges of the host in our DFT code (16 atoms): 64 s on 8 vCPUs (AMD EPYC).", "DD-RSH-CAM single point, with a search for lower states, in our DFT code (64 atoms): 795 s on 8 vCPUs (Intel Xeon).", "DD-RSH-CAM relaxation, with a search for lower states, in our DFT code, 4 runs (64 atoms): 334 to 1,110 s each on 8 vCPUs (AMD EPYC, Intel Xeon).", "DD-RSH-CAM band edges of the host in our DFT code (16 atoms): 48 s on 16 vCPUs (AMD EPYC).", "DD-RSH-CAM relaxation of the host's own cell in our DFT code (16 atoms): 224 s on 8 vCPUs (Intel Xeon).", "DD-RSH-CAM band edges of the host in our DFT code (16 atoms): 260 s on 8 vCPUs (Intel Xeon).", "HSE06 single point of a reference in our DFT code, 2 runs (1 to 2 atoms): 14 to 15 s each on 8 vCPUs (AMD EPYC).", "r²SCAN single point, with a search for lower states, in our DFT code, 3 runs (64 atoms): 51 to 152 s each on 8 vCPUs (AMD EPYC, Intel Xeon).", "r²SCAN single point of a reference in our DFT code, 2 runs (1 to 2 atoms): 3 to 4 s each on 8 vCPUs (AMD EPYC)."]}